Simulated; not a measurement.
{"material": "A free film of polar orthorhombic (Pca2₁) Hf0.5Zr0.5O2 with (111) faces, 5 layers of cations thick, at -1.5% biaxial strain, with 1 × (OH⁻ added on the polarisation's positive face and H⁺ added on its negative one) in the cell", "series": ["A free film of polar orthorhombic (Pca2₁) Hf0.5Zr0.5O2 with (111) faces, 5 layers of cations thick, with 1 × (OH⁻ added on the polarisation's positive face and H⁺ added on its negative one) in the cell. What changes is the strain.", "A free film of polar orthorhombic (Pca2₁) Hf0.5Zr0.5O2 with (111) faces, 5 layers of cations thick, at -1.5% biaxial strain. What changes is what cancels the polarisation's bound charge.", "A free film of a compound in the phase polar orthorhombic (Pca2₁) with (111) faces, 5 layers of cations thick, at -1.5% biaxial strain, with 1 × (OH⁻ added on the polarisation's positive face and H⁺ added on its negative one) in the cell. What changes is the compound."], "method": "Plane-wave PAW DFT in VASP 6.6.1, with static nuclei and a 600 eV cutoff, on a neutral periodic film of Zr10Hf10O41H2 with 14 Å of vacuum and a dipole correction. It was cut from the crystal's r²SCAN+rVV10 structure (indexed on a cell of 5.248, 5.039 and 5.061 Å at 90.0°, 90.2° and 90.0°), with a face of 7.035 × 7.166 Å at 60.9°. Hf and Zr fill alternate planes, which cross the film. Energies are on a 1×2 k-mesh that is shifted off Γ. Levels are on a 2×2 one with Γ, which can miss a band's edge, and so are HSE06's energies, as differences from r²SCAN+rVV10's. One-shot HSE06 is HSE06's energy and levels on r²SCAN+rVV10's orbitals, without self-consistency. There is no vibrational energy, substrate or electrode. The learned potential PET-MAD, with an electrostatic term of ours, relaxed 792 arrangements of a face on 1 cut of the crystal, with the inside held, and then 46 whole films. It also relaxed 2 starts made from the forms that like films take at another thickness or strain, in a smaller cell or in a like compound, or from its own with Hf and Zr exchanged. With steps from PET-MAD, r²SCAN+rVV10 relaxed 2 structures, and this is the lowest that keeps the phase. The others ended +0.01 eV from it. No larger cell was searched, and no other phase unless this film or a like one fell into it. Every atom was free, with no symmetry. The other functionals' values are single points on that structure and on its crystal's. By our own marks, a film keeps its phase if at most a twentieth of its middle layers' bonds break, as few are new, and as vectors they lie within 0.35 Å of the crystal's on average. A bond that moves by over 1.2 Å counts as broken.", "known_errors": ["We have no measured energy for this sort of ending.", "The crystals' ionisation energies in HSE06, one-shot or self-consistent, against 9 from photoemission on oxides and GaN: 7% off on average (our mark is 10%), and 3 are too large in size; the changes between them are 71% off (mark 50%), and 24 of 27 go the right way. This missed our marks.", "A search with twice the effort, from another seed, found a lower form, by over 0.02 J/m², in 3 of 34 films with an ending or moved ions that keep their phase. The largest gain was 0.09 J/m², or 8% of their mean surface energy.", "The records give the forms so found, but a film with no such start may have missed as much.", "With hydrogen on the faces, the levels depend on which of several nearly tied arrangements is lowest. In 33 of our first 94 watered films with several forms, those within 0.1 eV of each other differed by over 0.5 eV in the vacuum's step, and by up to 1.9 eV, or 30% of an ionisation energy.", "In PBEsol, Quantum ESPRESSO's energies for each area differ from VASP's by 1.1% on average, in 82 of our bare films.", "On average over the 306 of our bare Hf0.5Zr0.5O2 films that had both, one-shot HSE06 differs from self-consistent HSE06 by 0.2% in the energy for each area, +0.05 eV (+0.6%) in the ionisation energy and +0.13 eV (+2.4%) in the gap."], "doubts": ["Some of these results are doubtful; see the notes after them."], "thickness_at_the_crystal's_density_nm": 1.49, "r²SCAN+rVV10_phase": "Of the 53 bonds that its middle has as cut, it has broken 0, and it has made 0 new. As vectors they lie 0.03 Å from the crystal's. The coordination there is 6.8. So it keeps its phase.", "energies": {"about": "The film's energy over that of its crystal under the same strain and the gases, for the area of its two faces, so it's their mean. The cell takes up 1 H2O, as free molecules at 0 K.", "surface_energy_J_per_m2": {"r²SCAN+rVV10": 1.134, "r²SCAN": 0.916, "PBEsol": 0.874, "LDA": 1.046, "one-shot HSE06": 0.846, "spread_as_percent_of_the_main_value": 25}, "the_compound's_usual_phase": "monoclinic (P2₁/c)", "the_film's_energy_over_that_phase's_crystal_and_the_gases_meV_per_cation": {"r²SCAN+rVV10": 369.7, "r²SCAN": 331.6, "PBEsol": 310.6, "LDA": 327.7, "one-shot HSE06": 317.7}, "its_own_crystal's_part_of_that_meV_per_cation": {"r²SCAN+rVV10": 58.1, "r²SCAN": 79.9, "PBEsol": 70.5, "LDA": 40.3, "one-shot HSE06": 85.2}, "energy_of_the_change_from_the_bare_film_eV": {"for": "each pair of charges", "r²SCAN+rVV10": -2.629, "r²SCAN": -2.405, "PBEsol": -2.333, "LDA": -2.791, "one-shot HSE06": -2.11, "methods_agree_on_the_sign": "yes"}}, "r²SCAN+rVV10_stress": {"about": "The film's stress beyond its crystal's, as the mean of its two faces. It's positive where a face would shrink, and x is along the cell's first axis.", "surface_stress_N_per_m": {"xx": 5.57, "yy": 3.01, "xy": 0.15}, "the_crystal's_own_GPa": {"xx": -5.99, "yy": -6.85, "xy": -0.53}}, "r²SCAN+rVV10_polarisation": {"the_crystal's_bound_charge_by_formal_charges": "0.93 e on each face of the cell (34 μC/cm²), positive on the bottom", "opposite_charge_of_the_moved_ions_e": 1, "cations'_mean_shift_against_the_anions_along_x_y_and_the_normal_A": {"in_the_crystal": [0.206, -0.132, -0.173], "in_the_film's_middle": [0.206, -0.138, -0.186]}, "about_that_shift": "The film's is the crystal's, plus the mean change in each middle cation's offset from the centre of the 8 anions that are its nearest in the unstrained crystal. ", "that_shift_in_the_middle_along_the_crystal's_as_percent_of_it": 103}, "levels_eV": {"the_top's_vacuum_over_the_bottom's": {"r²SCAN+rVV10": -0.4, "r²SCAN": -0.41, "PBEsol": -0.38, "LDA": -0.38}, "about_the_edges": "Against the vacuum beside each face. The film's own edges are its last filled and first empty levels, wherever in the film they lie. The crystal's edges are those of the bulk, placed by the mean potential at the middle layers' cations, so they leave out surface states and confinement.", "the_film's_own_edges": {"r²SCAN+rVV10": {"top": {"ionisation_energy": 6.2, "electron_affinity": 1.94}, "bottom": {"ionisation_energy": 6.61, "electron_affinity": 2.35}, "gap": 4.26}, "one-shot HSE06": {"top": {"ionisation_energy": 6.97, "electron_affinity": 1.47}, "bottom": {"ionisation_energy": 7.37, "electron_affinity": 1.88}, "gap": 5.5}}, "the_crystal's_edges": {"r²SCAN+rVV10": {"top": {"ionisation_energy": 6.54, "electron_affinity": 1.95}, "bottom": {"ionisation_energy": 6.95, "electron_affinity": 2.35}, "gap": 4.6}, "one-shot HSE06": {"top": {"ionisation_energy": 7.29, "electron_affinity": 1.47}, "bottom": {"ionisation_energy": 7.7, "electron_affinity": 1.88}, "gap": 5.82}}, "change_in_the_crystal's_ionisation_energy_from_the_bare_film_as_the_faces'_mean": {"r²SCAN+rVV10": -0.64, "one-shot HSE06": -0.64, "methods_agree_on_the_sign": "yes"}}, "r²SCAN+rVV10_structure": {"about": "Coordinations are Hoppe's effective ones, with their weighted bond lengths. An anion's charge is Bader's, with its hydrogens'. A face's anions are those down to 1.2 Å under its outer layer of cations.", "space_group_within_0.05_A": "P1", "its_cut_leaves_two_like_faces": false, "the_crystal": {"coordination": 6.8, "bond_A": 2.129, "bader_charge_e": 2.67, "anions": ["4 O on 3 cations at 2.10 Å, -1.33 e", "4 O on 4 cations at 2.17 Å, -1.34 e"]}, "layers_of_cations_from_the_top": {"coordination": [5.9, 6.8, 6.8, 6.8, 6.1], "bond_A": [2.109, 2.129, 2.13, 2.129, 2.132], "bader_charge_e": [2.64, 2.67, 2.67, 2.67, 2.65]}, "spacings_between_them_A": [2.977, 2.991, 2.979, 2.994], "their_changes_from_the_crystal's_percent": [-0.3, 0.1, -0.2, 0.3], "each_face's_anions_and_any_foreign_ones_inside": {"top": ["1 O on 2 cations at 1.99 Å, -1.27 e", "4 O on 3 cations at 2.13 Å, -1.33 e", "2 O on 4 cations at 2.17 Å, -1.33 e", "1 OH on 2 cations at 2.19 Å, -0.70 e"], "bottom": ["1 O on 2 cations at 2.03 Å, -1.29 e", "4 O on 3 cations at 2.15 Å, -1.32 e", "2 O on 4 cations at 2.17 Å, -1.34 e", "1 OH on 2 cations at 2.24 Å, -0.69 e"]}, "cell_A": [[7.035, 0.0, 0.0], [3.488, 6.26, 0.0], [0.0, 0.0, 30.1]], "fractional_positions": {"H": "0.2842 0.3155 0.7666; 0.3813 0.8416 0.2334", "O": "0.2422 0.2731 0.7398; 0.7330 0.9772 0.7287; 0.3082 0.8676 0.7217; 0.7918 0.3421 0.7196; 0.1339 0.6523 0.7043; 0.6688 0.6915 0.6772; 0.1283 0.1846 0.6666; 0.5024 0.2788 0.6641; 0.9250 0.9577 0.6389; 0.3923 0.6614 0.6290; 0.9871 0.5478 0.6251; 0.4708 0.9986 0.6201; 0.7965 0.3449 0.6035; 0.3293 0.3679 0.5779; 0.7918 0.8629 0.5680; 0.1697 0.9581 0.5640; 0.5794 0.6400 0.5392; 0.0462 0.3519 0.5305; 0.6488 0.2290 0.5266; 0.1310 0.6818 0.5203; 0.4561 0.0270 0.5048; 0.9907 0.0497 0.4788; 0.4516 0.5407 0.4685; 0.8211 0.6458 0.4644; 0.2377 0.3202 0.4400; 0.7021 0.0395 0.4322; 0.3136 0.9103 0.4277; 0.7920 0.3646 0.4208; 0.1131 0.7102 0.4086; 0.6514 0.7319 0.3778; 0.1088 0.2239 0.3688; 0.4807 0.3297 0.3642; 0.8796 0.0062 0.3439; 0.3374 0.7419 0.3375; 0.9803 0.5895 0.3276; 0.4449 0.0510 0.3218; 0.7579 0.4098 0.3015; 0.3114 0.4027 0.2748; 0.7736 0.8955 0.2697; 0.0658 0.0577 0.2690; 0.4388 0.7235 0.2539", "Hf": "0.9813 0.0023 0.7020; 0.9835 0.4760 0.6945; 0.6611 0.6792 0.6015; 0.6467 0.1663 0.5999; 0.3223 0.3575 0.5030; 0.3112 0.8450 0.4990; 0.9828 0.0388 0.4041; 0.9700 0.5299 0.3999; 0.6398 0.7325 0.3052; 0.6369 0.1997 0.3005", "Zr": "0.4740 0.0220 0.6948; 0.4700 0.5514 0.6937; 0.1419 0.2173 0.5964; 0.1303 0.7088 0.5916; 0.7999 0.9025 0.4972; 0.7908 0.3899 0.4928; 0.4576 0.5845 0.3981; 0.4523 0.0739 0.3940; 0.1202 0.2717 0.3010; 0.1251 0.7636 0.2914"}}, "notes_on_the_results": {"doubts": ["The bare film that its change counts from is only metastable, 0.03 J/m² over one that has left the phase, in r²SCAN+rVV10."]}, "run_times": ["a crystal's r²SCAN+rVV10 relaxation in VASP, with steps from PET-MAD, 2 runs (12 atoms): 255 to 281 s each on 16 vCPUs (AMD EPYC, Intel Xeon).", "a crystal's r²SCAN+rVV10 relaxation in VASP, with steps from PET-MAD (12 atoms): 588 s on 8 vCPUs (AMD EPYC).", "a search of the faces with the learned potential PET-MAD, 5 runs (60 to 63 atoms): 252 to 532 s each on 16 vCPUs (AMD EPYC, Intel Xeon).", "a film's r²SCAN+rVV10 relaxation in VASP, with steps from PET-MAD, 6 runs (60 to 63 atoms): 632 to 1,263 s each on 16 vCPUs (AMD EPYC, Intel Xeon).", "relaxations with the learned potential PET-MAD, 3 runs (60 to 63 atoms): 35 to 63 s each on 8 vCPUs (AMD EPYC, Intel Xeon).", "a film's single points in VASP, in r²SCAN+rVV10, r²SCAN, PBEsol and the LDA, with Bader's charges by critic2, 2 runs (60 to 63 atoms): 1,056 to 1,253 s each on 16 vCPUs (AMD EPYC).", "a film's one-shot HSE06 single point in VASP, after one in r²SCAN+rVV10, 2 runs (60 to 63 atoms): 1,657 to 2,682 s each on 16 vCPUs (AMD EPYC, Intel Xeon).", "a crystal's single points in VASP, in r²SCAN+rVV10, r²SCAN, PBEsol and the LDA, with Bader's charges by critic2, 2 runs (12 atoms): 207 to 248 s each on 8 vCPUs (AMD EPYC).", "a crystal's one-shot HSE06 single point in VASP, after one in r²SCAN+rVV10, 4 runs (12 atoms): 174 to 249 s each on 8 vCPUs (AMD EPYC).", "a crystal's single points in VASP, in r²SCAN+rVV10, r²SCAN, PBEsol and the LDA, with Bader's charges by critic2, 2 runs (12 atoms): 169 to 322 s each on 16 vCPUs (AMD EPYC).", "a molecule's r²SCAN+rVV10 relaxation in VASP, and its single points in the other functionals (3 atoms): 457 s on 16 vCPUs (AMD EPYC)."]}